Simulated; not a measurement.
{"series": "Guests in place of Si at 0.0 and 5.0 Å in NiSi(010)", "what_changes": "the guest", "about": "These values are gathered from the members' own records, and the series may have further members that aren't given here. A pair of members is compared in the methods that have both. The methods disagree on it if two put it in opposite orders, each by more than any stated margin, and it's otherwise too close to tell if one is within that margin. Signs are counted likewise. A percentage is null where the mean size is within the margin. Agreement between methods doesn't show that they're right.", "quantities": [{"quantity": "the formation energy at the inner site, in eV", "methods_and_checks": ["Plane-wave PAW DFT in VASP 6.6.1, with its usual datasets at 450 eV. rev-vdW-DF2 made the structures, from the proposals of the learned potential PET-MAD. RPBE, BEEF-vdW and r²SCAN+rVV10 are single points on those, with all lengths scaled to each one's own lattice. The face is an ideal one, in a small cell with no other defect, and energies are electronic unless they say otherwise. The outer site is that element's outermost, and the inner one the deepest that was calculated on the same sublattice, each with its depth under the face's outermost atoms. B, C, N, O, P, S, the halogens, Ga, As, In and Sb are counted from their hydrides less H2, H from H2, Mn from its free atom, and the rest from their solids. Our check against measurements, mostly quoted ones, had only lone atoms in pure metals, with no halogen and only two on a lattice site. It added the interstitials' zero-point energies. For the deepest H's energy against the enthalpy of solution in the bulk, in 14 cases (H), rev-vdW-DF2 was off by a mean 0.11 eV (24% of their mean size), and by 21% in the changes between them, which met our mark. The first figure is 42% in RPBE, 52% in BEEF-vdW and 23% in r²SCAN+rVV10. For the face's state against the deepest, beside the enthalpy of segregation, in 15 cases (C, S, Si and H), rev-vdW-DF2 was off by a mean 0.29 eV (23% of their mean size), and by 56% in the changes between them, which missed our mark. The first figure is 25% in RPBE, 25% in BEEF-vdW and 30% in r²SCAN+rVV10. Those on a lattice site were off by 0.70 eV (50%) and 0.75 eV (79%), against measurements that we had marked beforehand as weak."], "members": [{"member": "H", "note": "At 0.0 Å the guest lies 1.4 Å off the site, at the side of the vacancy, whose own cost these energies include. At 5.0 Å the guest lies 0.9 Å off the site, at the side of the vacancy, whose own cost these energies include. The state at 1.6 Å isn't the lowest that was found. A structure with one of the film's atoms moved by over 1.5 Å lies 0.07 eV lower, in rev-vdW-DF2 on the structures' mesh, and such structures weren't sought for themselves.", "rev-vdW-DF2": 1.57, "RPBE": 1.54, "BEEF-vdW": 1.6, "r²SCAN+rVV10": 1.52}, {"member": "B", "note": "The state at 0.0 Å may be a magnet, as its test with spin gave no usable energy.", "r²SCAN+rVV10": 0.2}, {"member": "C", "note": "The state at 1.6 Å isn't the lowest that was found. A structure with one of the film's atoms moved by over 1.5 Å lies 0.28 eV lower, in rev-vdW-DF2 on the structures' mesh, and such structures weren't sought for themselves.", "rev-vdW-DF2": 4.1, "RPBE": 4.52, "BEEF-vdW": 4.26, "r²SCAN+rVV10": 4.39}, {"member": "N", "note": "At 0.0 Å the guest lies 2.2 Å off the site, beside or over the vacancy, rather than in it. The state at 0.0 Å has one of the film's atoms 1.2 Å off its site, so its energy includes that rearrangement. The state at 0.0 Å isn't the lowest that was found. A structure with one of the film's atoms moved by over 1.5 Å lies 0.32 eV lower, in rev-vdW-DF2 on the structures' mesh, and such structures weren't sought for themselves. The state at 1.6 Å isn't the lowest that was found. A structure with one of the film's atoms moved by over 1.5 Å lies 0.33 eV lower, in rev-vdW-DF2 on the structures' mesh, and such structures weren't sought for themselves.", "rev-vdW-DF2": 3.72, "RPBE": 4.02, "BEEF-vdW": 3.7, "r²SCAN+rVV10": 3.92}, {"member": "O", "note": "At 0.0 Å the guest lies 2.2 Å off the site, beside or over the vacancy, rather than in it. At 5.0 Å the guest lies 0.8 Å off the site, beside or over the vacancy, rather than in it. The state at 0.0 Å has one of the film's atoms 1.3 Å off its site, so its energy includes that rearrangement.", "rev-vdW-DF2": 3.07, "RPBE": 3.31, "BEEF-vdW": 2.99, "r²SCAN+rVV10": 3.17}, {"member": "F", "note": "At 0.0 Å the guest lies 1.6 Å off the site, beside or over the vacancy, rather than in it. The state at 0.0 Å isn't the lowest that was found. A structure with the guest over 2.4 Å from the site lies 0.69 eV lower, in rev-vdW-DF2 on the structures' mesh, and such structures weren't sought for themselves. The state at 3.3 Å may be a magnet, as its test with spin gave no usable energy.", "rev-vdW-DF2": 2.71, "RPBE": 2.96, "BEEF-vdW": 2.63, "r²SCAN+rVV10": 2.67}, {"member": "Mg"}, {"member": "Al", "note": "The state at 3.3 Å may be a magnet, as its test with spin gave no usable energy.", "rev-vdW-DF2": -0.04, "RPBE": -0.04, "BEEF-vdW": -0.05, "r²SCAN+rVV10": 0.0}, {"member": "P", "note": "The state at 0.0 Å may be a magnet, as its test with spin gave no usable energy.", "RPBE": 0.3, "BEEF-vdW": -0.02, "r²SCAN+rVV10": -0.07}, {"member": "S", "note": "The state at 1.6 Å isn't the lowest that was found. A structure with the guest over 2.4 Å from the site lies 0.33 eV lower, in rev-vdW-DF2 on the structures' mesh, and such structures weren't sought for themselves.", "r²SCAN+rVV10": 1.0}, {"member": "Cl", "note": "At 0.0 Å the guest lies 1.7 Å off the site, beside or over the vacancy, rather than in it.", "rev-vdW-DF2": 2.96, "RPBE": 3.57, "BEEF-vdW": 3.21, "r²SCAN+rVV10": 3.23}, {"member": "Sc"}, {"member": "Ti"}, {"member": "Cu", "rev-vdW-DF2": 1.25, "RPBE": 1.18, "BEEF-vdW": 1.18, "r²SCAN+rVV10": 1.31}, {"member": "Zn", "rev-vdW-DF2": 0.7, "r²SCAN+rVV10": 0.7}, {"member": "Ga", "rev-vdW-DF2": -1.2, "RPBE": -0.85, "BEEF-vdW": -1.05, "r²SCAN+rVV10": -1.28}, {"member": "Ge"}, {"member": "As", "note": "The state at 1.6 Å isn't the lowest that was found. A structure with one of the film's atoms moved by over 1.5 Å lies 0.16 eV lower, in rev-vdW-DF2 on the structures' mesh, and such structures weren't sought for themselves.", "BEEF-vdW": 0.02, "r²SCAN+rVV10": 0.06}, {"member": "Br", "note": "At 0.0 Å the guest lies 1.8 Å off the site, beside or over the vacancy, rather than in it.", "rev-vdW-DF2": 3.1, "RPBE": 3.74, "BEEF-vdW": 3.4, "r²SCAN+rVV10": 3.5}, {"member": "Zr", "note": "The state at 3.3 Å isn't the lowest that was found. A structure with one of the film's atoms moved by over 1.5 Å lies 0.33 eV lower, in rev-vdW-DF2 on the structures' mesh, and such structures weren't sought for themselves.", "BEEF-vdW": 0.9}, {"member": "Nb", "rev-vdW-DF2": 1.95, "RPBE": 1.85, "BEEF-vdW": 1.87, "r²SCAN+rVV10": 1.98}, {"member": "Mo", "note": "The state at 1.6 Å has one of the film's atoms 1.5 Å off its site, so its energy includes that rearrangement. The state at 1.6 Å isn't the lowest that was found. A structure with one of the film's atoms moved by over 1.5 Å lies 0.07 eV lower, in rev-vdW-DF2 on the structures' mesh, and such structures weren't sought for themselves.", "rev-vdW-DF2": 2.93, "RPBE": 2.8, "BEEF-vdW": 2.79, "r²SCAN+rVV10": 3.08}, {"member": "Ru", "note": "At 0.0 Å the guest lies 0.9 Å off the site, beside or over the vacancy, rather than in it. The state at 0.0 Å has one of the film's atoms 1.4 Å off its site, so its energy includes that rearrangement.", "rev-vdW-DF2": 2.76, "RPBE": 2.56, "BEEF-vdW": 2.51, "r²SCAN+rVV10": 2.86}, {"member": "Rh", "note": "The state at 1.6 Å has one of the film's atoms 1.5 Å off its site, so its energy includes that rearrangement.", "rev-vdW-DF2": 1.92, "RPBE": 1.75, "BEEF-vdW": 1.72, "r²SCAN+rVV10": 2.01}, {"member": "Pd", "note": "The state at 1.6 Å has one of the film's atoms 1.4 Å off its site, so its energy includes that rearrangement.", "rev-vdW-DF2": 1.45, "RPBE": 1.35, "BEEF-vdW": 1.38, "r²SCAN+rVV10": 1.57}, {"member": "In", "note": "The state at 1.6 Å isn't the lowest that was found. A structure with one of the film's atoms moved by over 1.5 Å lies 0.88 eV lower, in rev-vdW-DF2 on the structures' mesh, and such structures weren't sought for themselves.", "rev-vdW-DF2": -0.7}, {"member": "Sn", "note": "The state at 1.6 Å isn't the lowest that was found. A structure with one of the film's atoms moved by over 1.5 Å lies 0.78 eV lower, in rev-vdW-DF2 on the structures' mesh, and such structures weren't sought for themselves.", "rev-vdW-DF2": 1.31, "RPBE": 1.4, "BEEF-vdW": 1.39, "r²SCAN+rVV10": 1.41}, {"member": "Sb", "note": "The state at 1.6 Å isn't the lowest that was found. A structure with one of the film's atoms moved by over 1.5 Å lies 0.78 eV lower, in rev-vdW-DF2 on the structures' mesh, and such structures weren't sought for themselves.", "rev-vdW-DF2": 0.07}, {"member": "I", "note": "At 0.0 Å the guest lies 1.9 Å off the site, beside or over the vacancy, rather than in it.", "rev-vdW-DF2": 3.38, "RPBE": 4.04, "BEEF-vdW": 3.67, "r²SCAN+rVV10": 3.87}, {"member": "Hf", "note": "The state at 1.6 Å isn't the lowest that was found. A structure with one of the film's atoms moved by over 1.5 Å lies 0.80 eV lower, in rev-vdW-DF2 on the structures' mesh, and such structures weren't sought for themselves."}, {"member": "W", "note": "The state at 1.6 Å has one of the film's atoms 1.5 Å off its site, so its energy includes that rearrangement. The state at 1.6 Å isn't the lowest that was found. A structure with one of the film's atoms moved by over 1.5 Å lies 0.05 eV lower, in rev-vdW-DF2 on the structures' mesh, and such structures weren't sought for themselves.", "rev-vdW-DF2": 3.24, "RPBE": 3.13, "BEEF-vdW": 3.15, "r²SCAN+rVV10": 3.42}, {"member": "Ir", "note": "The state at 0.0 Å has one of the film's atoms 1.2 Å off its site, so its energy includes that rearrangement. The state at 1.6 Å has one of the film's atoms 1.5 Å off its site, so its energy includes that rearrangement. The state at 1.6 Å isn't the lowest that was found. A structure with one of the film's atoms moved by over 1.5 Å lies 0.22 eV lower, in rev-vdW-DF2 on the structures' mesh, and such structures weren't sought for themselves.", "rev-vdW-DF2": 2.37, "RPBE": 2.19, "BEEF-vdW": 2.17, "r²SCAN+rVV10": 2.47}, {"member": "Pt", "note": "The state at 1.6 Å has one of the film's atoms 1.4 Å off its site, so its energy includes that rearrangement.", "rev-vdW-DF2": 1.52, "RPBE": 1.38, "BEEF-vdW": 1.41, "r²SCAN+rVV10": 1.61}]}, {"quantity": "the energy at the outer site over that at the inner, in eV", "methods_and_checks": ["Plane-wave PAW DFT in VASP 6.6.1, with its usual datasets at 450 eV. rev-vdW-DF2 made the structures, from the proposals of the learned potential PET-MAD. RPBE, BEEF-vdW and r²SCAN+rVV10 are single points on those, with all lengths scaled to each one's own lattice. The face is an ideal one, in a small cell with no other defect, and energies are electronic unless they say otherwise. The outer site is that element's outermost, and the inner one the deepest that was calculated on the same sublattice, each with its depth under the face's outermost atoms. B, C, N, O, P, S, the halogens, Ga, As, In and Sb are counted from their hydrides less H2, H from H2, Mn from its free atom, and the rest from their solids. Our check against measurements, mostly quoted ones, had only lone atoms in pure metals, with no halogen and only two on a lattice site. It added the interstitials' zero-point energies. For the deepest H's energy against the enthalpy of solution in the bulk, in 14 cases (H), rev-vdW-DF2 was off by a mean 0.11 eV (24% of their mean size), and by 21% in the changes between them, which met our mark. The first figure is 42% in RPBE, 52% in BEEF-vdW and 23% in r²SCAN+rVV10. For the face's state against the deepest, beside the enthalpy of segregation, in 15 cases (C, S, Si and H), rev-vdW-DF2 was off by a mean 0.29 eV (23% of their mean size), and by 56% in the changes between them, which missed our mark. The first figure is 25% in RPBE, 25% in BEEF-vdW and 30% in r²SCAN+rVV10. Those on a lattice site were off by 0.70 eV (50%) and 0.75 eV (79%), against measurements that we had marked beforehand as weak."], "members": [{"member": "H", "note": "At 0.0 Å the guest lies 1.4 Å off the site, at the side of the vacancy, whose own cost these energies include. At 5.0 Å the guest lies 0.9 Å off the site, at the side of the vacancy, whose own cost these energies include. The state at 1.6 Å isn't the lowest that was found. A structure with one of the film's atoms moved by over 1.5 Å lies 0.07 eV lower, in rev-vdW-DF2 on the structures' mesh, and such structures weren't sought for themselves.", "rev-vdW-DF2": -0.97, "RPBE": -1.02, "r²SCAN+rVV10": -1.01}, {"member": "B", "note": "The state at 0.0 Å may be a magnet, as its test with spin gave no usable energy.", "BEEF-vdW": -0.34, "r²SCAN+rVV10": -0.33}, {"member": "C", "note": "The state at 1.6 Å isn't the lowest that was found. A structure with one of the film's atoms moved by over 1.5 Å lies 0.28 eV lower, in rev-vdW-DF2 on the structures' mesh, and such structures weren't sought for themselves.", "rev-vdW-DF2": -0.66, "BEEF-vdW": -0.77}, {"member": "N", "note": "At 0.0 Å the guest lies 2.2 Å off the site, beside or over the vacancy, rather than in it. The state at 0.0 Å has one of the film's atoms 1.2 Å off its site, so its energy includes that rearrangement. The state at 0.0 Å isn't the lowest that was found. A structure with one of the film's atoms moved by over 1.5 Å lies 0.32 eV lower, in rev-vdW-DF2 on the structures' mesh, and such structures weren't sought for themselves. The state at 1.6 Å isn't the lowest that was found. A structure with one of the film's atoms moved by over 1.5 Å lies 0.33 eV lower, in rev-vdW-DF2 on the structures' mesh, and such structures weren't sought for themselves.", "rev-vdW-DF2": -1.66, "RPBE": -1.83, "BEEF-vdW": -1.77, "r²SCAN+rVV10": -1.83}, {"member": "O", "note": "At 0.0 Å the guest lies 2.2 Å off the site, beside or over the vacancy, rather than in it. At 5.0 Å the guest lies 0.8 Å off the site, beside or over the vacancy, rather than in it. The state at 0.0 Å has one of the film's atoms 1.3 Å off its site, so its energy includes that rearrangement.", "rev-vdW-DF2": -2.21, "RPBE": -2.34, "BEEF-vdW": -2.34, "r²SCAN+rVV10": -2.43}, {"member": "F", "note": "At 0.0 Å the guest lies 1.6 Å off the site, beside or over the vacancy, rather than in it. The state at 0.0 Å isn't the lowest that was found. A structure with the guest over 2.4 Å from the site lies 0.69 eV lower, in rev-vdW-DF2 on the structures' mesh, and such structures weren't sought for themselves. The state at 3.3 Å may be a magnet, as its test with spin gave no usable energy.", "rev-vdW-DF2": -2.37, "RPBE": -2.58, "BEEF-vdW": -2.49, "r²SCAN+rVV10": -2.47}, {"member": "Mg", "rev-vdW-DF2": -1.09, "RPBE": -1.02, "BEEF-vdW": -1.1, "r²SCAN+rVV10": -1.17}, {"member": "Al", "note": "The state at 3.3 Å may be a magnet, as its test with spin gave no usable energy.", "rev-vdW-DF2": -0.19, "RPBE": -0.15}, {"member": "P", "note": "The state at 0.0 Å may be a magnet, as its test with spin gave no usable energy.", "RPBE": -0.61, "BEEF-vdW": -0.6, "r²SCAN+rVV10": -0.59}, {"member": "S", "note": "The state at 1.6 Å isn't the lowest that was found. A structure with the guest over 2.4 Å from the site lies 0.33 eV lower, in rev-vdW-DF2 on the structures' mesh, and such structures weren't sought for themselves.", "rev-vdW-DF2": -1.65, "RPBE": -1.79, "BEEF-vdW": -1.78, "r²SCAN+rVV10": -1.84}, {"member": "Cl", "note": "At 0.0 Å the guest lies 1.7 Å off the site, beside or over the vacancy, rather than in it.", "rev-vdW-DF2": -3.53, "RPBE": -3.9, "BEEF-vdW": -3.84, "r²SCAN+rVV10": -3.92}, {"member": "Sc", "rev-vdW-DF2": -1.26, "RPBE": -1.28, "BEEF-vdW": -1.3, "r²SCAN+rVV10": -1.46}, {"member": "Ti", "BEEF-vdW": -0.58, "r²SCAN+rVV10": -0.63}, {"member": "Cu", "rev-vdW-DF2": -0.32, "RPBE": -0.44}, {"member": "Zn", "rev-vdW-DF2": -0.51, "RPBE": -0.58, "r²SCAN+rVV10": -0.46}, {"member": "Ga", "BEEF-vdW": -0.59, "r²SCAN+rVV10": -0.43}, {"member": "Ge", "rev-vdW-DF2": -0.62, "RPBE": -0.65, "r²SCAN+rVV10": -0.58}, {"member": "As", "note": "The state at 1.6 Å isn't the lowest that was found. A structure with one of the film's atoms moved by over 1.5 Å lies 0.16 eV lower, in rev-vdW-DF2 on the structures' mesh, and such structures weren't sought for themselves.", "rev-vdW-DF2": -1.14, "RPBE": -1.2, "BEEF-vdW": -1.23, "r²SCAN+rVV10": -1.22}, {"member": "Br", "note": "At 0.0 Å the guest lies 1.8 Å off the site, beside or over the vacancy, rather than in it.", "rev-vdW-DF2": -3.94, "RPBE": -4.29, "BEEF-vdW": -4.28, "r²SCAN+rVV10": -4.44}, {"member": "Zr", "note": "The state at 3.3 Å isn't the lowest that was found. A structure with one of the film's atoms moved by over 1.5 Å lies 0.33 eV lower, in rev-vdW-DF2 on the structures' mesh, and such structures weren't sought for themselves.", "rev-vdW-DF2": -1.24, "RPBE": -1.23, "BEEF-vdW": -1.26, "r²SCAN+rVV10": -1.48}, {"member": "Nb", "RPBE": -0.71, "r²SCAN+rVV10": -0.86}, {"member": "Mo", "note": "The state at 1.6 Å has one of the film's atoms 1.5 Å off its site, so its energy includes that rearrangement. The state at 1.6 Å isn't the lowest that was found. A structure with one of the film's atoms moved by over 1.5 Å lies 0.07 eV lower, in rev-vdW-DF2 on the structures' mesh, and such structures weren't sought for themselves.", "RPBE": -0.59, "BEEF-vdW": -0.61, "r²SCAN+rVV10": -0.68}, {"member": "Ru", "note": "At 0.0 Å the guest lies 0.9 Å off the site, beside or over the vacancy, rather than in it. The state at 0.0 Å has one of the film's atoms 1.4 Å off its site, so its energy includes that rearrangement.", "RPBE": -1.02, "BEEF-vdW": -1.06, "r²SCAN+rVV10": -0.99}, {"member": "Rh", "note": "The state at 1.6 Å has one of the film's atoms 1.5 Å off its site, so its energy includes that rearrangement.", "RPBE": -0.96, "BEEF-vdW": -1.0, "r²SCAN+rVV10": -0.94}, {"member": "Pd", "note": "The state at 1.6 Å has one of the film's atoms 1.4 Å off its site, so its energy includes that rearrangement.", "rev-vdW-DF2": -0.94, "RPBE": -1.13, "BEEF-vdW": -1.19}, {"member": "In", "note": "The state at 1.6 Å isn't the lowest that was found. A structure with one of the film's atoms moved by over 1.5 Å lies 0.88 eV lower, in rev-vdW-DF2 on the structures' mesh, and such structures weren't sought for themselves.", "rev-vdW-DF2": -1.65, "RPBE": -1.72, "BEEF-vdW": -1.82, "r²SCAN+rVV10": -1.72}, {"member": "Sn", "note": "The state at 1.6 Å isn't the lowest that was found. A structure with one of the film's atoms moved by over 1.5 Å lies 0.78 eV lower, in rev-vdW-DF2 on the structures' mesh, and such structures weren't sought for themselves.", "rev-vdW-DF2": -1.8, "RPBE": -1.83, "BEEF-vdW": -1.94, "r²SCAN+rVV10": -1.89}, {"member": "Sb", "note": "The state at 1.6 Å isn't the lowest that was found. A structure with one of the film's atoms moved by over 1.5 Å lies 0.78 eV lower, in rev-vdW-DF2 on the structures' mesh, and such structures weren't sought for themselves.", "rev-vdW-DF2": -2.13, "RPBE": -2.14, "BEEF-vdW": -2.2, "r²SCAN+rVV10": -2.3}, {"member": "I", "note": "At 0.0 Å the guest lies 1.9 Å off the site, beside or over the vacancy, rather than in it.", "rev-vdW-DF2": -4.49, "RPBE": -4.77, "BEEF-vdW": -4.79, "r²SCAN+rVV10": -5.07}, {"member": "Hf", "note": "The state at 1.6 Å isn't the lowest that was found. A structure with one of the film's atoms moved by over 1.5 Å lies 0.80 eV lower, in rev-vdW-DF2 on the structures' mesh, and such structures weren't sought for themselves.", "rev-vdW-DF2": -0.9, "RPBE": -0.92, "BEEF-vdW": -0.92, "r²SCAN+rVV10": -1.05}, {"member": "W", "note": "The state at 1.6 Å has one of the film's atoms 1.5 Å off its site, so its energy includes that rearrangement. The state at 1.6 Å isn't the lowest that was found. A structure with one of the film's atoms moved by over 1.5 Å lies 0.05 eV lower, in rev-vdW-DF2 on the structures' mesh, and such structures weren't sought for themselves.", "RPBE": -0.39, "BEEF-vdW": -0.4, "r²SCAN+rVV10": -0.47}, {"member": "Ir", "note": "The state at 0.0 Å has one of the film's atoms 1.2 Å off its site, so its energy includes that rearrangement. The state at 1.6 Å has one of the film's atoms 1.5 Å off its site, so its energy includes that rearrangement. The state at 1.6 Å isn't the lowest that was found. A structure with one of the film's atoms moved by over 1.5 Å lies 0.22 eV lower, in rev-vdW-DF2 on the structures' mesh, and such structures weren't sought for themselves.", "rev-vdW-DF2": -0.88, "RPBE": -1.08, "BEEF-vdW": -1.11}, {"member": "Pt", "note": "The state at 1.6 Å has one of the film's atoms 1.4 Å off its site, so its energy includes that rearrangement.", "BEEF-vdW": -1.13}]}]}